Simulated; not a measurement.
{"series": "Core levels of the products of the adsorption of N2O on metals with adsorbed O", "what_changes": "the metal, with its usual cover of O", "about": "These values are gathered from the members' own records, and the series may have further members that aren't given here. A pair of members is compared in the methods that have both. The methods disagree on it if two put it in opposite orders, each by more than any stated margin, and it's otherwise too close to tell if one is within that margin. Signs are counted likewise. A percentage is null where the mean size is within the margin. Agreement between methods doesn't show that they're right.", "quantities": [{"quantity": "O 1s binding energy from the Fermi level, in eV", "methods_and_checks": ["Plane-wave PAW DFT in VASP 6.6.1, as the difference of total energies with and without a core hole, corrected on a surface for the hole's periodic images. Each functional takes the same structure, which r²SCAN+rVV10 in our DFT code relaxed, mostly from a learned potential's proposal. Each element's binding energies are tied to one measured line, so the functionals' agreement on their size shows little, and it's their changes between members that test them. The runs have a frozen core, and on our test molecules r²SCAN's 2p shifts of Al, Si, P and S were on average 6 to 7% larger than all-electron PySCF's, by up to 0.6 eV, and some metals' were off by as large a share or more. A small shift whose initial- and final-state parts nearly cancel can be off by a larger one. A member with unlike atoms of an element gives the sort that its note names. Unless the quantity names an element, that atom can be of another element from one member to the next, as the one that binds comes first. Outside metals each face has its own zero, its vacuum level, so a change of binding energy between faces includes that of their potentials, and spectra wouldn't show it as it stands. Members can differ in their site and coverage, and their own records have the known errors."], "members": [{"member": "Mo(110), with half a layer of O in threefold hollows (2×1)", "note": "1s of O, bonded to 3 Mo of the surface", "r²SCAN": 530.05, "RPBE": 530.13, "PBEsol": 530.34}, {"member": "Ru(0001), with a quarter layer of O in hcp hollows (2×2)", "note": "1s of O, bonded to 3 Ru of the surface", "r²SCAN": 529.94, "RPBE": 530.07, "PBEsol": 530.29}, {"member": "Ir(111), with a quarter layer of O in fcc hollows (2×2)", "note": "1s of O, bonded to 3 Ir of the surface", "r²SCAN": 529.83, "RPBE": 529.98, "PBEsol": 530.2}], "agreement": {"margin": 0.1, "all methods": {"on_each_member's_sign": {"agree": 3, "disagree": 0}, "on_each_pair's_order": {"agree": 1, "disagree": 0, "too_close_to_tell": 2}}, "RPBE against r²SCAN": {"on_each_member's_sign": {"agree": 3, "disagree": 0}, "on_each_pair's_order": {"agree": 1, "disagree": 0, "too_close_to_tell": 2}, "mean_difference": 0.12, "mean_absolute_difference_as_percent_of_the_mean_size": 0.0, "mean_absolute_difference_in_changes_between_members_as_percent_of_their_mean_size": 31.8}, "PBEsol against r²SCAN": {"on_each_member's_sign": {"agree": 3, "disagree": 0}, "on_each_pair's_order": {"agree": 1, "disagree": 0, "too_close_to_tell": 2}, "mean_difference": 0.337, "mean_absolute_difference_as_percent_of_the_mean_size": 0.1, "mean_absolute_difference_in_changes_between_members_as_percent_of_their_mean_size": 36.4}}}, {"quantity": "shift from free N2O's O bonded to N, in eV", "methods_and_checks": ["Plane-wave PAW DFT in VASP 6.6.1, as the difference of total energies with and without a core hole, corrected on a surface for the hole's periodic images. Each functional takes the same structure, which r²SCAN+rVV10 in our DFT code relaxed, mostly from a learned potential's proposal. Each element's binding energies are tied to one measured line, so the functionals' agreement on their size shows little, and it's their changes between members that test them. The runs have a frozen core, and on our test molecules r²SCAN's 2p shifts of Al, Si, P and S were on average 6 to 7% larger than all-electron PySCF's, by up to 0.6 eV, and some metals' were off by as large a share or more. A small shift whose initial- and final-state parts nearly cancel can be off by a larger one. A member with unlike atoms of an element gives the sort that its note names. Unless the quantity names an element, that atom can be of another element from one member to the next, as the one that binds comes first. Outside metals each face has its own zero, its vacuum level, so a change of binding energy between faces includes that of their potentials, and spectra wouldn't show it as it stands. Members can differ in their site and coverage, and their own records have the known errors."], "members": [{"member": "Mo(110), with half a layer of O in threefold hollows (2×1)", "note": "1s of O, bonded to 3 Mo of the surface; counted from free N2O's O bonded to N", "r²SCAN": -6.66, "RPBE": -6.61, "PBEsol": -6.33}, {"member": "Ru(0001), with a quarter layer of O in hcp hollows (2×2)", "note": "1s of O, bonded to 3 Ru of the surface; counted from free N2O's O bonded to N", "r²SCAN": -6.66, "RPBE": -6.55, "PBEsol": -6.22}, {"member": "Ir(111), with a quarter layer of O in fcc hollows (2×2)", "note": "1s of O, bonded to 3 Ir of the surface; counted from free N2O's O bonded to N", "r²SCAN": -6.26, "RPBE": -6.2, "PBEsol": -5.89}], "agreement": {"margin": 0.1, "all methods": {"on_each_member's_sign": {"agree": 3, "disagree": 0}, "on_each_pair's_order": {"agree": 2, "disagree": 0, "too_close_to_tell": 1}}, "RPBE against r²SCAN": {"on_each_member's_sign": {"agree": 3, "disagree": 0}, "on_each_pair's_order": {"agree": 2, "disagree": 0, "too_close_to_tell": 1}, "mean_difference": 0.0733, "mean_absolute_difference_as_percent_of_the_mean_size": 1.1, "mean_absolute_difference_in_changes_between_members_as_percent_of_their_mean_size": 15.0}, "PBEsol against r²SCAN": {"on_each_member's_sign": {"agree": 3, "disagree": 0}, "on_each_pair's_order": {"agree": 2, "disagree": 0, "too_close_to_tell": 1}, "mean_difference": 0.38, "mean_absolute_difference_as_percent_of_the_mean_size": 5.8, "mean_absolute_difference_in_changes_between_members_as_percent_of_their_mean_size": 27.5}}}, {"quantity": "N 1s binding energy from the Fermi level, in eV", "methods_and_checks": ["Plane-wave PAW DFT in VASP 6.6.1, as the difference of total energies with and without a core hole, corrected on a surface for the hole's periodic images. Each functional takes the same structure, which r²SCAN+rVV10 in our DFT code relaxed, mostly from a learned potential's proposal. Each element's binding energies are tied to one measured line, so the functionals' agreement on their size shows little, and it's their changes between members that test them. The runs have a frozen core, and on our test molecules r²SCAN's 2p shifts of Al, Si, P and S were on average 6 to 7% larger than all-electron PySCF's, by up to 0.6 eV, and some metals' were off by as large a share or more. A small shift whose initial- and final-state parts nearly cancel can be off by a larger one. A member with unlike atoms of an element gives the sort that its note names. Unless the quantity names an element, that atom can be of another element from one member to the next, as the one that binds comes first. Outside metals each face has its own zero, its vacuum level, so a change of binding energy between faces includes that of their potentials, and spectra wouldn't show it as it stands. Members can differ in their site and coverage, and their own records have the known errors."], "members": [{"member": "Mo(110), with half a layer of O in threefold hollows (2×1)", "note": "1s of N in N2, bonded to N, and to Mo of the surface", "r²SCAN": 400.26, "RPBE": 400.05, "PBEsol": 400.23}, {"member": "Ru(0001), with a quarter layer of O in hcp hollows (2×2)", "note": "1s of N in N2, bonded to N, and to Ru of the surface", "r²SCAN": 400.32, "RPBE": 400.11, "PBEsol": 400.28}, {"member": "Ir(111), with a quarter layer of O in fcc hollows (2×2)", "note": "1s of N in N2, bonded to N, and to Ir of the surface", "r²SCAN": 400.59, "RPBE": 400.38, "PBEsol": 400.57}], "agreement": {"margin": 0.1, "all methods": {"on_each_member's_sign": {"agree": 3, "disagree": 0}, "on_each_pair's_order": {"agree": 2, "disagree": 0, "too_close_to_tell": 1}}, "RPBE against r²SCAN": {"on_each_member's_sign": {"agree": 3, "disagree": 0}, "on_each_pair's_order": {"agree": 2, "disagree": 0, "too_close_to_tell": 1}, "mean_difference": -0.21, "mean_absolute_difference_as_percent_of_the_mean_size": 0.1, "mean_absolute_difference_in_changes_between_members_as_percent_of_their_mean_size": 0.0}, "PBEsol against r²SCAN": {"on_each_member's_sign": {"agree": 3, "disagree": 0}, "on_each_pair's_order": {"agree": 2, "disagree": 0, "too_close_to_tell": 1}, "mean_difference": -0.03, "mean_absolute_difference_as_percent_of_the_mean_size": 0.0, "mean_absolute_difference_in_changes_between_members_as_percent_of_their_mean_size": 6.1}}}, {"quantity": "shift from free N2O's N bonded to N, in eV", "methods_and_checks": ["Plane-wave PAW DFT in VASP 6.6.1, as the difference of total energies with and without a core hole, corrected on a surface for the hole's periodic images. Each functional takes the same structure, which r²SCAN+rVV10 in our DFT code relaxed, mostly from a learned potential's proposal. Each element's binding energies are tied to one measured line, so the functionals' agreement on their size shows little, and it's their changes between members that test them. The runs have a frozen core, and on our test molecules r²SCAN's 2p shifts of Al, Si, P and S were on average 6 to 7% larger than all-electron PySCF's, by up to 0.6 eV, and some metals' were off by as large a share or more. A small shift whose initial- and final-state parts nearly cancel can be off by a larger one. A member with unlike atoms of an element gives the sort that its note names. Unless the quantity names an element, that atom can be of another element from one member to the next, as the one that binds comes first. Outside metals each face has its own zero, its vacuum level, so a change of binding energy between faces includes that of their potentials, and spectra wouldn't show it as it stands. Members can differ in their site and coverage, and their own records have the known errors."], "members": [{"member": "Mo(110), with half a layer of O in threefold hollows (2×1)", "note": "1s of N in N2, bonded to N, and to Mo of the surface; counted from free N2O's N bonded to N", "r²SCAN": -3.16, "RPBE": -3.32, "PBEsol": -3.08}, {"member": "Ru(0001), with a quarter layer of O in hcp hollows (2×2)", "note": "1s of N in N2, bonded to N, and to Ru of the surface; counted from free N2O's N bonded to N", "r²SCAN": -2.99, "RPBE": -3.14, "PBEsol": -2.88}, {"member": "Ir(111), with a quarter layer of O in fcc hollows (2×2)", "note": "1s of N in N2, bonded to N, and to Ir of the surface; counted from free N2O's N bonded to N", "r²SCAN": -2.21, "RPBE": -2.42, "PBEsol": -2.17}], "agreement": {"margin": 0.1, "all methods": {"on_each_member's_sign": {"agree": 3, "disagree": 0}, "on_each_pair's_order": {"agree": 3, "disagree": 0}}, "RPBE against r²SCAN": {"on_each_member's_sign": {"agree": 3, "disagree": 0}, "on_each_pair's_order": {"agree": 3, "disagree": 0}, "mean_difference": -0.173, "mean_absolute_difference_as_percent_of_the_mean_size": 6.2, "mean_absolute_difference_in_changes_between_members_as_percent_of_their_mean_size": 6.3}, "PBEsol against r²SCAN": {"on_each_member's_sign": {"agree": 3, "disagree": 0}, "on_each_pair's_order": {"agree": 3, "disagree": 0}, "mean_difference": 0.0767, "mean_absolute_difference_as_percent_of_the_mean_size": 2.8, "mean_absolute_difference_in_changes_between_members_as_percent_of_their_mean_size": 7.4}}}, {"quantity": "shift from the substrate's own line, of a surface atom that the species has changed, in eV", "methods_and_checks": ["Plane-wave PAW DFT in VASP 6.6.1, as the difference of total energies with and without a core hole, corrected on a surface for the hole's periodic images. Each functional takes the same structure, which r²SCAN+rVV10 in our DFT code relaxed, mostly from a learned potential's proposal. Each element's binding energies are tied to one measured line, so the functionals' agreement on their size shows little, and it's their changes between members that test them. The runs have a frozen core, and on our test molecules r²SCAN's 2p shifts of Al, Si, P and S were on average 6 to 7% larger than all-electron PySCF's, by up to 0.6 eV, and some metals' were off by as large a share or more. A small shift whose initial- and final-state parts nearly cancel can be off by a larger one. A member with unlike atoms of an element gives the sort that its note names. Unless the quantity names an element, that atom can be of another element from one member to the next, as the one that binds comes first. Outside metals each face has its own zero, its vacuum level, so a change of binding energy between faces includes that of their potentials, and spectra wouldn't show it as it stands. Members can differ in their site and coverage, and their own records have the known errors."], "members": [{"member": "Mo(110), with half a layer of O in threefold hollows (2×1)", "note": "3d5/2 of surface Mo bonded to O and 10 Mo, and to O of the species", "r²SCAN": 0.37, "RPBE": 0.32, "PBEsol": 0.32}, {"member": "Ru(0001), with a quarter layer of O in hcp hollows (2×2)", "note": "3d5/2 of surface Ru bonded to 9 Ru, and to O of the species", "r²SCAN": -0.12, "RPBE": -0.12, "PBEsol": -0.11}, {"member": "Ir(111), with a quarter layer of O in fcc hollows (2×2)", "note": "4f7/2 of surface Ir bonded to 9 Ir, and to N of the species", "r²SCAN": -0.1, "RPBE": -0.09, "PBEsol": -0.08}], "agreement": {"margin": 0.1, "all methods": {"on_each_member's_sign": {"agree": 2, "disagree": 0, "too_close_to_tell": 1}, "on_each_pair's_order": {"agree": 2, "disagree": 0, "too_close_to_tell": 1}}, "RPBE against r²SCAN": {"on_each_member's_sign": {"agree": 2, "disagree": 0, "too_close_to_tell": 1}, "on_each_pair's_order": {"agree": 2, "disagree": 0, "too_close_to_tell": 1}, "mean_difference": -0.0133, "mean_absolute_difference_as_percent_of_the_mean_size": 10.2, "mean_absolute_difference_in_changes_between_members_as_percent_of_their_mean_size": 12.2}, "PBEsol against r²SCAN": {"on_each_member's_sign": {"agree": 2, "disagree": 0, "too_close_to_tell": 1}, "on_each_pair's_order": {"agree": 2, "disagree": 0, "too_close_to_tell": 1}, "mean_difference": -0.00667, "mean_absolute_difference_as_percent_of_the_mean_size": 13.6, "mean_absolute_difference_in_changes_between_members_as_percent_of_their_mean_size": 14.3}}}]}